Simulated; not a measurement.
{"formula": "Ag2CdSiSeS3", "space_group": "Cm", "property": "surface energy and band edges", "of": {"face": "(1 1 0)", "terminations": ["half a plane of Se, with Ag at 0.47 Å beneath it as cut", "half a plane of Se, with Cd at 0.81 Å beneath it as cut"]}, "method": {"name": "r²SCAN on a slab, with HSE06 for the band edges that are marked so", "program": "dft", "known_error": "In our tests on ten faces, ionisation energies were on average 0.4 eV off in HSE06 and 0.8 in r²SCAN, and up to 1.1 and 1.7 too low (MgO), and seven faces' affinities 0.3 and 0.4 eV off on average, and up to 0.9 and 1.2; the surface energy is untested."}, "notes": ["The band edges are the crystal's own, and leave out the face's states in the gap, which either side may hold.", "The cut leaves half of one plane on each side, and a face that ends in a whole plane can have very different values.", "The slab's two sides differ, so its energy and stress are their means, and any pair of numbers is in the order of the terminations.", "The slab is bare and stoichiometric. A learned potential (PET-OMat) chose its cut and starting positions, from which r²SCAN relaxed it, with its middle held. A reconstruction may have been missed.", "The remaining notes are on the crystal's structure and ground state.", "r²SCAN puts Cu's and Ag's filled d levels too high, so such a compound's gap is typically 0.6 to 1.1 eV too narrow, and can close."], "caution": "Some of these results are doubtful; see the notes after them.", "structure": {"cell": {"a": 8.005, "b": 7.876, "c": 7.055, "beta": 124.02}, "sites": [["Ag", "4b", 0, 0.2284, 0], ["Cd", "2a", 0.4811, 0, 0.4862], ["Si", "2a", 0.9773, 0, 0.4823], ["Se", "2a", 0.321, 0, 0.7285], ["S", "2a", 0.8676, 0, 0.6972], ["S", "4b", 0.3756, 0.2827, 0.2621]], "relaxed_in": "r²SCAN", "starting_structure": "a calculated one from the Open Quantum Materials Database", "slab": {"atoms": 64, "thickness_A": 20.3, "surface_cell": {"a": 5.61, "b": 12.94, "gamma": 90.1}}}, "values": {"mean_surface_energy_J_per_m2": 0.44, "ionisation_energy_eV": [6.19, 5.48], "electron_affinity_eV": [4.97, 4.25], "ionisation_energy_hse06_eV": [6.65, 5.9], "electron_affinity_hse06_eV": [4.79, 4.04], "filled_surface_states_above_valence_top_eV": 0.5, "mean_tensile_surface_stress_averaged_over_directions_N_per_m": 0.2, "outer_atoms_move_out_from_slab_middle_A": [{"Se": 0.22}, {"Se": 0.23}]}, "ground_state": {"method": "r²SCAN", "program": "dft", "energy_above_hull_meV_per_atom": 25, "magnetic_order": "none"}, "notes_on_the_results": {"notes": ["Relaxing forms new Ag–Se bonds of 2.44 Å in place of severed ones.", "It moves Cd atoms by up to 3.8 Å, so the values are of a face that has rearranged, and may no longer end as it was cut.", "The cut breaks 2.8 Ag–S (2.53 Å), 2.8 Ag–Se (2.69 Å), 2.8 Cd–S (2.58 Å), 1.4 Cd–Se (2.65 Å) and 1.4 Si–Se (2.29 Å) bonds per nm², for the two new faces together.", "Another cut of this face gives 0.42 J/m², as the mean of its two sides."]}, "run_times": {"this_property": ["The learned potential PET-OMat, first guess at the structure, which DFT may not use (8 atoms): 9 s on 4 vCPUs (Intel Xeon).", "The learned potential PET-OMat, screening and relaxations of candidate slabs, 4 runs (at most 128 atoms): from 50 s (1 face) to 3.8 min (13 faces) on 16 vCPUs, summing to 7.7 min.", "r²SCAN single point, 23 runs: from 23 s (48 atoms, 4 k-points, cell with vacuum) to 5.5 min (64 atoms, 50 k-points, cell with vacuum) on 16 vCPUs, summing to 36 min.", "r²SCAN single point, 6 runs: from 7 s (8 atoms, 63 k-points) to 54 s (24 atoms, 9 k-points, cell with vacuum) on 4 vCPUs, summing to 2.8 min.", "r²SCAN relaxation in a fixed cell, 9 runs (cell with vacuum): from 29 s (24 atoms, 9 k-points, 5 steps) to 2.4 min (64 atoms, 6 k-points, 11 steps) on 16 vCPUs, summing to 14 min.", "r²SCAN single point with band energies, 4 runs (cell with vacuum): from 56 s (40 atoms, 9 k-points, bands at 20 k-points) to 3.3 min (64 atoms, 15 k-points, bands at 22 k-points) on 16 vCPUs (AMD EPYC), summing to 8.3 min.", "r²SCAN single point with band energies, 2 runs (8 atoms, bands at 1 k-point): 9 s (45 k-points) and 13 s (75 k-points) on 4 vCPUs (AMD EPYC).", "HSE06 single point with band energies (8 atoms, 75 k-points, bands at 3 k-points): 36 s on 16 vCPUs (AMD EPYC).", "HSE06 single point, 2 runs (48 atoms, cell with vacuum): 35 min (4 k-points) and 41 min (6 k-points) on 16 vCPUs (AMD EPYC).", "Together these used 38 vCPU-hours.", "These runs were for 6 cuts of its faces together."]}}